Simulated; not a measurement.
{"formula": "Zr3Co8Ni", "space_group": "R3m", "property": "relaxed structure and formation energy", "method": {"name": "r²SCAN", "program": "dft", "known_error": "On magnetic metals in our tests, it missed measured formation enthalpies by 0.08 eV per atom and volumes by 2% on average. Its competing phases and elements may have used any of our builds. Put on one zero, their energies agreed within 0.13 meV per atom in nine of ten, but about one magnetic run in fifty ended in another state."}, "notes": ["A learned potential took the relaxation's first steps, and DFT finished it. No distortion of lower symmetry was looked for, except any that an order of spins or orbitals brings, so the crystal may be unstable against one.", "The hull is built from a list of measured and predicted phases of these elements, in the same method. Most of those were relaxed by a learned potential and then loosely by DFT, which in a few left the potential's cell as it was.", "In our tests the cohesive energies of 22 transition metals missed by 0.4 eV per atom on average, and a compound carries its elements' errors in proportion.", "The states at the Fermi level are averaged over about 0.1 eV.", "A label such as Zr1 counts that element's sites, in the structure's order.", "The formation energy is relative to ω-Zr (lower in r²SCAN than its usual form), ferromagnetic fcc Co (lower in r²SCAN than its usual form) and ferromagnetic fcc Ni.", "Our list of phases has no other structure of this formula, so none was compared.", "r²SCAN puts the magnetic metals Cr, Fe and Co too low in energy beside many of their compounds, so one that has been made can seem unstable, most of all where that element is among its competing phases. In our tests, the formation energies of CoSb, Co₂P, Zr₂Co, HfCo₂, FeGe, FeSi and Cr₃Si lay about 0.1 to 0.2 eV per atom above measured ones, but those of Pt's alloys with Cr or Fe (CrPt₃, FePt, FePt₃ and Fe₃Pt) lay about as far below.", "r²SCAN can give a metal moments that are too large, or that the real one lacks, and can choose the wrong order."], "values": {"formation_energy_eV_per_atom": -0.172, "energy_above_hull_meV_per_atom": 67, "cohesive_energy_eV_per_atom": 5.13, "band_gap_eV": 0.0, "states_at_fermi_level_per_eV_per_atom": 0.9, "unenhanced_sommerfeld_coefficient_mJ_per_K2_per_mol_of_atoms": 2.13, "density_g_per_cm3": 8.37, "volume_Å3_per_atom": 13.29, "magnetic_order": "ferromagnetic", "kind_of_order_is_decided_in_this_method": true, "net_moment_μB_per_formula_unit": 10.23, "dimensions_of_bonding": 3, "is_polar": true, "nearest_neighbours_Å": {"Co–Co": 2.38, "Zr–Co": 2.68, "Co–Ni": 2.7}, "neighbours": {"Zr1": "12 Co (3 at 2.68, 3 at 2.81 and 6 at 2.90 Å), 3 Ni at 2.89 Å and 1 Zr at 3.07 Å", "Zr2": "12 Co (6 at 2.83, 3 at 2.84 and 3 at 2.86 Å) and 4 Zr at 3.07 Å", "Zr3": "12 Co (6 at 2.72, 3 at 2.90 and 3 at 3.08 Å), 1 Ni at 2.80 Å and 3 Zr at 3.07 Å", "Co1": "6 Co (3 at 2.38 and 3 at 2.39 Å), 3 Zr at 2.81 Å and 3 Ni at 2.82 Å [icosahedron]", "Co2": "6 Co (3 at 2.42 and 3 at 2.46 Å) and 6 Zr (3 at 2.84 and 3 at 2.90 Å) [icosahedron]", "Co3": "6 Co at 2.38 to 2.43 Å, 1 Ni at 2.70 Å and 5 Zr (2 at 2.83, 2 at 2.90 and 1 at 3.08 Å) [icosahedron]", "Co4": "6 Co (2 at 2.38, 1 at 2.39 and 3 at 2.46 Å), 4 Zr (1 at 2.68, 2 at 2.72 and 1 at 2.86 Å) and 2 Ni at 2.88 Å [icosahedron]", "Ni": "12 Co (3 at 2.70, 3 at 2.82 and 6 at 2.88 Å) and 4 Zr (1 at 2.80 and 3 at 2.89 Å)"}, "lowest_mixture_of_other_formulas": [{"formula": "Zr6Co23", "space_group": "Fm-3m", "share_of_atoms": 0.758, "formation_energy_eV_per_atom": -0.195, "structure_is_from": "the Materials Project"}, {"formula": "ZrCo", "space_group": "Pm-3m", "share_of_atoms": 0.131, "formation_energy_eV_per_atom": -0.318, "structure_is_from": "the Materials Project"}, {"formula": "ZrNi3", "space_group": "P6_3/mmc", "share_of_atoms": 0.111, "formation_energy_eV_per_atom": -0.441, "structure_is_from": "the Materials Project"}], "energy_above_that_mixture_meV_per_atom": 67}, "structure": {"cell": {"a": 4.84, "c": 23.574}, "sites": [["Zr", "3a", 0, 0, 0], ["Zr", "3a", 0, 0, 0.1304], ["Zr", "3a", 0, 0, 0.5176], ["Co", "3a", 0, 0, 0.3197], ["Co", "3a", 0, 0, 0.8185], ["Co", "9b", 0.1673, 0.8327, 0.4011], ["Co", "9b", 0.1692, 0.8308, 0.9036], ["Ni", "3a", 0, 0, 0.6362]], "relaxed_in": "r²SCAN", "before_relaxation": {"source": "a calculated one from the Alexandria database", "space_group": "R3m", "cell": {"a": 4.836, "c": 23.693}, "sites": [["Zr", "3a", 0, 0, 0], ["Zr", "3a", 0, 0, 0.1303], ["Zr", "3a", 0, 0, 0.5179], ["Co", "3a", 0, 0, 0.3185], ["Co", "3a", 0, 0, 0.8191], ["Co", "9b", 0.1675, 0.8325, 0.401], ["Co", "9b", 0.1677, 0.8323, 0.9033], ["Ni", "3a", 0, 0, 0.6384]]}}, "run_times": {"relaxation_and_ground_state": ["The learned potential PET-OMat, first guess at the structure, which DFT may not use (12 atoms): 9 s on 4 vCPUs (AMD EPYC).", "r²SCAN single point (12 atoms, 64 k-points, spin-polarised): 35 s on 4 vCPUs (AMD EPYC).", "r²SCAN relaxation, 6 runs (spin-polarised): from 37 s (12 atoms, 256 k-points, 11 steps) to 2.1 min (24 atoms, 120 k-points, 8 steps) on 16 vCPUs, summing to 7.3 min.", "r²SCAN single point, 11 runs: from 23 s (12 atoms, 256 k-points, light settings) to 69 s (12 atoms, 256 k-points, spin-polarised, light settings) on 4 vCPUs, summing to 7.8 min.", "r²SCAN single point, 17 runs (spin-polarised): from 16 s (12 atoms, 578 k-points) to 83 s (24 atoms, 392 k-points) on 16 vCPUs (AMD EPYC), summing to 10 min.", "r²SCAN single point with band energies (12 atoms, 784 k-points, bands at 154 k-points, spin-polarised): 33 s on 16 vCPUs (AMD EPYC).", "Together these used 5.3 vCPU-hours."]}}